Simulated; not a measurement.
{"formula": "CuIn5S8", "space_group": "F-43m", "property": "band gap", "method": {"name": "HSE06, without phonons or spin–orbit coupling, but for the values that name the coupling", "program": "dft", "known_error": "In our tests on 80 compounds of Cu or Ag, HSE06 missed the measured gap by 0.35 eV on average, and was usually too narrow."}, "notes": ["HSE06's band edges were sought on its k-mesh, at points where the ground state's bands lie at or near their edges, and where its own levels pointed to a narrower gap. So a place that symmetry doesn't fix is usually taken from those bands, and is only rough.", "Coordinates of k are in the reciprocal axes of the conventional cell."], "caution": "The crystal's structure or ground state is in some doubt; see the notes after the results.", "values": {"band_gap_eV": 1.09, "gap_type": "indirect", "valence_top_at": "near k = (0.4, 0.4, 0)", "conduction_bottom_at": "Γ", "least_direct_gap_eV": 1.17, "least_direct_gap_at": "Γ", "band_gap_with_spin_orbit_eV": 1.08}, "measured": ["Measured on CuIn5S8 (alloy, Fd-3m): band gap 1.35 eV (0 K, intrinsic resistivity and Hall effect).", "Measured on CuIn5S8 (alloy, Fd-3m): band gap 1.28 eV (300 K, photoresponse edge of a surface barrier).", "Measured on CuIn5S8 (alloy, Fd-3m): smallest direct gap 1.62 eV (300 K, photoresponse edge of a surface barrier)."], "structure": {"cell": {"a": 10.729}, "sites": [["Cu", "4a", 0, 0, 0], ["In", "4c", 0.25, 0.25, 0.25], ["In", "16e", 0.6313, 0.6313, 0.6313], ["S", "16e", 0.3839, 0.3839, 0.3839], ["S", "16e", 0.8732, 0.8732, 0.8732]], "relaxed_in": "r²SCAN", "starting_structure": "a calculated one from the Materials Project"}, "ground_state": {"method": "r²SCAN", "program": "dft", "energy_above_hull_meV_per_atom": 0, "band_gap_eV": 0.38, "magnetic_order": "none"}, "notes_on_the_results": {"notes": ["The gap with spin–orbit coupling is HSE06's, less the 0.01 eV that the coupling takes from the gap in r²SCAN on this structure.", "The remaining notes are on the crystal's structure and ground state.", "Learned potentials relaxed some other structures of this formula and put them higher, and DFT didn't calculate them, so one may still be lower."]}, "run_times": {"this_property": ["HSE06 single point with band energies (14 atoms, 4×4×4 k-mesh, bands at 1 k-point): 53 s on 16 vCPUs (AMD EPYC).", "r²SCAN+SOC single point with band energies (14 atoms, 4×4×4 k-mesh, with a search for the band edges over many further k-points): 38 s on 16 vCPUs (AMD EPYC).", "Together these used 24 vCPU-minutes.", "Of these, the runs added for a study of the band edges with spin–orbit coupling (methods run: r²SCAN+SOC) used 10 vCPU-minutes.", "A calculation may also rest on runs that weren't added for it."]}}